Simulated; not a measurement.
{"formula": "RbNaAgP", "space_group": "P2_1/m", "property": "band gap", "method": {"name": "HSE06, without phonons or spin–orbit coupling, but for the values that name the coupling", "program": "dft", "known_error": "In our tests on 80 compounds of Cu or Ag, HSE06 missed the measured gap by 0.35 eV on average, and was usually too narrow."}, "notes": ["Coordinates of k are in the reciprocal axes of the conventional cell."], "values": {"band_gap_eV": 1.52, "gap_type": "indirect", "valence_top_at": "zone-boundary point k = (0.5, 0, 0)", "conduction_bottom_at": "Γ", "least_direct_gap_eV": 1.84, "least_direct_gap_at": "Γ", "band_gap_with_spin_orbit_eV": 1.51}, "structure": {"cell": {"a": 6.208, "b": 5.575, "c": 6.392, "beta": 99.85}, "sites": [["Rb", "2e", 0.1986, 0.25, 0.5405], ["Na", "2e", 0.4673, 0.25, 0.1243], ["Ag", "2a", 0, 0, 0], ["P", "2e", 0.7213, 0.25, 0.7869]], "relaxed_in": "r²SCAN+rVV10", "starting_structure": "a calculated one from the Open Quantum Materials Database"}, "ground_state": {"method": "r²SCAN+rVV10", "program": "dft", "energy_above_hull_meV_per_atom": 31, "band_gap_eV": 1.17, "magnetic_order": "none"}, "notes_on_the_results": {"notes": ["The gap with spin–orbit coupling is HSE06's, less the 0.01 eV that the coupling takes from the gap in r²SCAN on this structure."]}, "run_times": {"this_property": ["HSE06 single point with band energies (8 atoms, 80 k-points, bands at 3 k-points): 22 s on 16 vCPUs (Intel Xeon).", "r²SCAN single point, 2 runs (8 atoms): 12 s (40 k-points) and 19 s (168 k-points) on 4 vCPUs (Intel Xeon).", "r²SCAN single point with band energies, 2 runs (8 atoms, 40 k-points): 11 s (bands at 25 k-points) and 14 s (bands at 112 k-points) on 4 vCPUs (Intel Xeon).", "r²SCAN+SOC single point with band energies (8 atoms, 40 k-points, with a search for the band edges over many further k-points): 9 s on 16 vCPUs (Intel Xeon).", "Together these used 12 vCPU-minutes.", "Of these, the runs added for a study of the band edges with spin–orbit coupling (methods run: r²SCAN, r²SCAN+SOC) used 6.1 vCPU-minutes.", "A calculation may also rest on runs that weren't added for it."]}}